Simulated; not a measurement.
{"formula": "BaY2ZnO5", "space_group": "Pnma", "property": "lattice thermal conductivity", "of": {"temperature_K": 300}, "method": {"name": "the phonons' Boltzmann equation with three-phonon, four-phonon and isotope scattering, and wave-like tunnelling between branches, on forces from r²SCAN", "program": "The DFT code, phono3py 4.13 and FourPhonon 1.3, with our own scripts for the force constants", "known_error": "In our test of r²SCAN near 300 K on 44 crystals that are bonded in three dimensions, it lay typically 13% above single crystals' measured values and 50% above polycrystals', and one in ten was off by a factor of 2."}, "notes": ["The conductivity is a mean over directions, for the perfect lattice as it is at 0 K, whether or not that survives to this temperature.", "The force constants were fitted to the forces in 40 randomly displaced supercells, with Born charges found by perturbation theory with r²SCAN.", "The strongest bonds set the cubic forces' share, which says little of a loosely held atom.", "The carriers' medians are weighted by the heat that each mode carries, and that of the free path needn't be the product of the other two. These medians follow whichever modes still carry the heat, so more scattering can raise them.", "Branches are counted from the lowest at each wavevector.", "The phonons' mesh has 147 wavevectors, and a listed mode's share of the heat is that of all its equivalent wavevectors together. The modes nearest Γ also stand for the longer waves that the mesh misses, so their shares, and those of the lowest frequencies, depend on the mesh.", "Tunnelling between branches is in the conductivity, and is left out of the shares of the heat and of the medians.", "The grains' walls are taken to scatter every phonon. The values by axis within one grain have the bulk crystal's tunnelling.", "An element's sites are numbered in the order in which the structure lists them.", "Wavevectors q are in the reciprocal axes of the conventional cell.", "The remaining notes are on the crystal's structure and ground state.", "The gap in r²SCAN is typically 20 to 30% too narrow, by our tests."], "values": {"conductivity_W_per_m_K": 3.4, "conductivity_by_axis_W_per_m_K": {"a": 3.0, "b": 3.9, "c": 3.2}, "isotopically_pure_conductivity_W_per_m_K": 3.4, "conductivity_in_100_nm_grains_W_per_m_K": 2.5, "conductivity_by_axis_within_one_100_nm_grain_W_per_m_K": {"a": 2.3, "b": 3.1, "c": 2.2}, "frequency_below_which_heat_is_carried_in_100_nm_grains_cm-1": {"50%": 63, "90%": 267}, "percent_of_heat_by_the_lowest_three_branches_in_100_nm_grains": 51, "lattice_thermal_diffusivity_mm2_per_s": 1.3, "isochoric_heat_capacity_MJ_per_m3_K": 2.52, "heat_carriers": {"median_free_path_nm": 34, "median_speed_km_per_s": 2.9, "median_lifetime_ps": 10, "percent_of_heat_capacity_that_carries_half_the_heat": 0.45}, "frequency_below_which_heat_is_carried_cm-1": {"50%": 56, "90%": 209}, "percent_of_heat_by_frequency_cm-1": {"0 to 50": 40, "50 to 100": 36, "100 to 150": 9, "150 to 200": 4, "200 to 250": 3, "250 to 300": 2, "300 to 350": 2, "over 350": 4}, "percent_of_heat_by_branch": {"1": 20, "2": 27, "3": 15, "4": 5, "5": 5, "6": 0, "7 to 108": 27}, "modes_that_carry_the_most_heat": [{"branch": 3, "at": "q = (0, 0, 1/7)", "equivalent_wavevectors": 2, "frequency_cm-1": 40, "speed_km_per_s": 5.7, "lifetime_ps": 25, "percent_of_heat": 4.7}, {"branch": 3, "at": "q = (0, 1/7, 0)", "equivalent_wavevectors": 2, "frequency_cm-1": 56, "speed_km_per_s": 6.2, "lifetime_ps": 15, "percent_of_heat": 4.7}, {"branch": 2, "at": "q = (0, 0, 1/7)", "equivalent_wavevectors": 2, "frequency_cm-1": 25, "speed_km_per_s": 3.6, "lifetime_ps": 55, "percent_of_heat": 4.2}, {"branch": 3, "at": "q = (0, 1/7, 1/7)", "equivalent_wavevectors": 4, "frequency_cm-1": 63, "speed_km_per_s": 5.1, "lifetime_ps": 11, "percent_of_heat": 3.6}, {"branch": 2, "at": "q = (1/3, 0, 0)", "equivalent_wavevectors": 2, "frequency_cm-1": 33, "speed_km_per_s": 3.4, "lifetime_ps": 30, "percent_of_heat": 3.3}, {"branch": 2, "at": "q = (1/3, 0, 1/7)", "equivalent_wavevectors": 4, "frequency_cm-1": 37, "speed_km_per_s": 3.1, "lifetime_ps": 23, "percent_of_heat": 3.2}, {"branch": 1, "at": "q = (1/3, 1/7, 1/7)", "equivalent_wavevectors": 8, "frequency_cm-1": 43, "speed_km_per_s": 2.9, "lifetime_ps": 15, "percent_of_heat": 2.9}, {"branch": 4, "at": "q = (1/3, 0, 0)", "equivalent_wavevectors": 2, "frequency_cm-1": 55, "speed_km_per_s": 4.5, "lifetime_ps": 14, "percent_of_heat": 2.8}], "heat_capacity_weighted_anharmonic_linewidth_percent_of_frequency": 3.0, "cubic_forces_at_classical_thermal_displacements_percent_of_harmonic": 15, "four_phonon_percent_of_heat_carrying_phonons_scattering": 9, "tunnelling_percent_of_conductivity": 20}, "structure": {"cell": {"a": 12.328, "b": 5.71, "c": 7.073}, "sites": [["Ba", "4c", 0.1004, 0.25, 0.0769], ["Y", "4c", 0.2079, 0.25, 0.6198], ["Y", "4c", 0.4255, 0.25, 0.8994], ["Zn", "4c", 0.3497, 0.25, 0.3087], ["O", "4c", 0.3993, 0.25, 0.5738], ["O", "8d", 0.0657, 0.5029, 0.6659], ["O", "8d", 0.2249, 0.4984, 0.358]], "relaxed_in": "r²SCAN", "starting_structure": "a measured one from the Crystallography Open Database"}, "ground_state": {"method": "r²SCAN", "program": "dft", "energy_above_hull_meV_per_atom": 1, "magnetic_order": "none"}, "notes_on_the_results": {"notes": ["The conductivity would be 8% higher without four-phonon scattering, and unchanged in the relaxation-time approximation.", "Our own correction for the longest sound waves, which phono3py's mesh samples poorly, gives 15% of the conductivity.", "Tunnelling isn't calculated again for the mean values without four-phonon scattering, with one isotope of each element and in grains, but is held at 0.66 W/(m K).", "By the fitted force constants, the lowest optical mode at Γ is 59 cm⁻¹, moving the atoms mostly along b, with 34% of its kinetic energy on Y (29% on Y1), 29% on Ba, 26% on O (19% on O3) and 12% on Zn; and the lowest mode of the waves that double the cell, at q = (1/2, 0, 0), is 33 cm⁻¹, moving the atoms mostly along b, with 38% of its kinetic energy on Y (21% on Y1 and 18% on Y2), 30% on Ba, 18% on O and 14% on Zn. Under 40 cm⁻¹ the fit can be off by tens of cm⁻¹, and can hide a weak instability.", "A separate calculation of its harmonic spectrum, by frozen waves, found no imaginary mode at its own wavevectors."]}, "run_times": {"this_property": ["Drawing of randomly displaced supercells: 2 s on 4 vCPUs (Intel Xeon).", "r²SCAN single point, 44 runs: from 12 s (108 atoms, 2 k-points) to 86 s (180 atoms, 6 k-points) on 16 vCPUs (AMD EPYC), summing to 20 min.", "r²SCAN DFPT permittivity and Born charges with their ground state (36 atoms, 24 k-points, further k-points of its own for the field's response): 46 s on 16 vCPUs (AMD EPYC).", "phono3py and FourPhonon, phonon Boltzmann transport with three-phonon scattering and randomly sampled four-phonon processes, after a fit of force constants to given forces (36 atoms, 147 three-phonon q-points): 8.6 min on 16 vCPUs (AMD EPYC).", "Together these used 7.8 vCPU-hours."]}}